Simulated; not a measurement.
{"material": "Cd₀.₃₁₂₅Mg₀.₆₈₇₅Te/In₀.₈₇₅Ga₀.₁₂₅Sb on Cd₀.₃₁₂₅Mg₀.₆₈₇₅Te(110)", "family": "junctions between semiconductors of different families", "design": {"substrate": "Cd0.3125Mg0.6875Te", "face": "110", "first": "Cd0.3125Mg0.6875Te", "second": "In0.875Ga0.125Sb"}, "junction": "Cd₀.₃₁₂₅Mg₀.₆₈₇₅Te/In₀.₈₇₅Ga₀.₁₂₅Sb on Cd₀.₃₁₂₅Mg₀.₆₈₇₅Te(110)", "substrate": "Cd0.3125Mg0.6875Te", "face": "110", "method": "VASP. Each layer is strained to the substrate's lattice and relaxed in r²SCAN+rVV10. Its band edges are HSE06's, plus the shift that spin–orbit coupling gives the valence edge in r²SCAN. A superlattice of the two, relaxed in r²SCAN, lines them up. An alloy's conduction edge is the centre of its lowest unfolded valley. Its valence edge comes from the centre of its cell's three top levels, split again by the standard three-band formula, with its parents' calculated splitting under this strain and the cell's own strength of spin–orbit coupling.", "check_against_measurements": {"summary": "Against 14 measured junctions between families, the barrier for holes missed by 0.38 eV on average and by up to 0.75. Ten have germanium or its tin alloy as one side, six of them from one laboratory, and all ten steps came out too large in size. Only two join a III–V to a II–VI, and both came out about 0.2 eV too small. The other two, with silicon and copper chloride, came out 0.6 eV too small, and silicon-rich layers were left out of these rules after that was seen. Ten were measured on (001), where the offset depends on the interface's make-up, and all were calculated on (110). Barriers for electrons missed by 0.34 on average, their changes were no better than predicting none, and the gaps weren't scored.", "properties": {"barrier for holes": {"bar": "missed, with values 0.38 eV off on average against a bar of 0.34, though its error in a change is 0.17 where predicting no change has 0.49", "least_change_taken_as_resolved": "0.65 eV"}}, "failed": {"barrier for electrons": "an error in a change of 0.34 eV, against a bar of 0.17 and 0.33 for predicting no change"}}, "limits": "The atoms are at rest and the interfaces abrupt. Each layer is taken as coherent and uniform, whether or not it could be grown so. This method's gaps are mostly too small, by up to about 0.3 eV in cubic III–V compounds, 0.5 in cubic II–VI ones and 0.9 in ZnO, so it can close a narrow gap that is really open. Real interfaces between families mix and dope each other, which is left out. Against the centre of the top levels in cells of 256 atoms, in r²SCAN without spin–orbit coupling, an alloy's valence edge was mostly within 0.04 eV, but up to 0.12 too low in alloys of very unlike anions, whose highest, partly localised level lay up to 0.18 above it. The small cell also mixes the valleys, so the conduction edge can lie 0.3 eV above the cell's lowest level, and is then uncertain by about 0.1. A layer has next to no gap, so its conduction edge is in doubt.", "definition": "A barrier is the step in energy that a carrier meets in passing from the first layer into the second, as the mean of the superlattice's two interfaces. For electrons it is the second layer's conduction edge less the first's, and for holes the first layer's valence edge less the second's.", "barriers_eV": {"HSE06": {"electrons": -1.05, "holes": -1.282}, "HSE06 with spin–orbit coupling": {"electrons": -1.05, "holes": -1.26}}, "alignment_as_calculated": "of no ordinary type, since a layer has next to no gap", "first_layer": {"material": "Cd0.3125Mg0.6875Te", "cell": "one special quasirandom structure of 32 atoms", "unstrained_a_by_Vegards_law_A": 6.476, "mean_strain_in_plane_percent": 0.0, "strain_along_growth_axis_percent": 0.01, "mean_tensile_stress_in_plane_GPa": 0.0, "mean_bond_lengths_A": {"Cd–Te": 2.83, "Mg–Te": 2.793}, "band_gap_eV": {"HSE06": 2.609, "HSE06 with spin–orbit coupling": 2.357}, "HSE06_valleys_above_conduction_edge_eV": {"Γ": [0.0], "X": [0.82, 0.82, 0.83], "L": [0.87, 0.86, 0.86, 0.86], "Δ": [0.94, 0.94, 0.94]}, "splitting_of_top_two_valence_bands_from_its_parents_under_this_strain_eV": 0.0, "small_cells_own_highest_level_above_the_valence_edge_eV": 0.01, "structure_before_relaxing": {"cell_A": [[9.158, 0.0, 0.0], [0.0, 12.952, 0.0], [0.0, 0.0, 9.158]], "symbols": ["Cd", "Te", "Mg", "Te", "Cd", "Te", "Cd", "Te", "Mg", "Te", "Cd", "Te", "Mg", "Te", "Mg", "Te", "Cd", "Te", "Mg", "Te", "Mg", "Te", "Mg", "Te", "Mg", "Te", "Mg", "Te", "Mg", "Te", "Mg", "Te"], "positions_A": [[0.0, 0.0, 1.145], [0.0, 1.619, 3.434], [2.29, 3.238, 3.434], [2.29, 4.857, 1.145], [0.0, 0.0, 5.724], [0.0, 1.619, 8.014], [2.29, 3.238, 8.014], [2.29, 4.857, 5.724], [0.0, 6.476, 1.145], [0.0, 8.095, 3.434], [2.29, 9.714, 3.434], [2.29, 11.333, 1.145], [0.0, 6.476, 5.724], [0.0, 8.095, 8.014], [2.29, 9.714, 8.014], [2.29, 11.333, 5.724], [4.579, 0.0, 1.145], [4.579, 1.619, 3.434], [6.869, 3.238, 3.434], [6.869, 4.857, 1.145], [4.579, 0.0, 5.724], [4.579, 1.619, 8.014], [6.869, 3.238, 8.014], [6.869, 4.857, 5.724], [4.579, 6.476, 1.145], [4.579, 8.095, 3.434], [6.869, 9.714, 3.434], [6.869, 11.333, 1.145], [4.579, 6.476, 5.724], [4.579, 8.095, 8.014], [6.869, 9.714, 8.014], [6.869, 11.333, 5.724]]}, "structure_after_relaxing": {"cell_A": [[9.158, 0.0, 0.0], [0.0, 12.952, 0.0], [0.0, 0.0, 9.16]], "symbols": ["Cd", "Te", "Mg", "Te", "Cd", "Te", "Cd", "Te", "Mg", "Te", "Cd", "Te", "Mg", "Te", "Mg", "Te", "Cd", "Te", "Mg", "Te", "Mg", "Te", "Mg", "Te", "Mg", "Te", "Mg", "Te", "Mg", "Te", "Mg", "Te"], "positions_A": [[-0.006, 0.0, 1.145], [-0.002, 1.655, 3.437], [2.292, 3.239, 3.435], [2.29, 4.877, 1.173], [-0.015, -0.016, 5.721], [-0.031, 1.647, 8.01], [2.299, 3.249, 8.01], [2.289, 4.885, 5.692], [-0.002, 6.475, 1.141], [-0.029, 8.071, 3.434], [2.292, 9.693, 3.442], [2.294, 11.314, 1.124], [-0.002, 6.477, 5.726], [0.0, 8.09, 8.013], [2.29, 9.7, 8.014], [2.313, 11.329, 5.752], [4.588, 0.014, 1.152], [4.581, 1.642, 3.468], [6.867, 3.246, 3.436], [6.869, 4.863, 1.152], [4.58, -0.001, 5.725], [4.618, 1.63, 7.988], [6.868, 3.284, 8.015], [6.87, 4.867, 5.718], [4.58, 6.473, 1.141], [4.611, 8.065, 3.432], [6.869, 9.707, 3.436], [6.868, 11.287, 1.145], [4.581, 6.476, 5.726], [4.578, 8.086, 8.014], [6.868, 9.702, 8.013], [6.832, 11.3, 5.724]]}}, "second_layer": {"material": "In0.875Ga0.125Sb", "cell": "one special quasirandom structure of 32 atoms", "unstrained_a_by_Vegards_law_A": 6.475, "mean_strain_in_plane_percent": 0.02, "strain_along_growth_axis_percent": -0.01, "mean_tensile_stress_in_plane_GPa": 0.0, "mean_bond_lengths_A": {"Ga–Sb": 2.688, "In–Sb": 2.822}, "band_gap_eV": {"HSE06": 0.277, "HSE06 with spin–orbit coupling": 0.047}, "HSE06_valleys_above_conduction_edge_eV": {"Γ": [0.0], "L": [0.74, 0.73, 0.73, 0.74], "Δ": [1.4, 1.4, 1.37], "X": [1.51, 1.51, 1.46]}, "splitting_of_top_two_valence_bands_from_its_parents_under_this_strain_eV": 0.001, "small_cells_own_highest_level_above_the_valence_edge_eV": 0.003, "structure_before_relaxing": {"cell_A": [[9.158, 0.0, 0.0], [0.0, 12.952, 0.0], [0.0, 0.0, 9.156]], "symbols": ["In", "Sb", "In", "Sb", "In", "Sb", "In", "Sb", "In", "Sb", "In", "Sb", "In", "Sb", "In", "Sb", "In", "Sb", "In", "Sb", "Ga", "Sb", "In", "Sb", "In", "Sb", "In", "Sb", "In", "Sb", "Ga", "Sb"], "positions_A": [[0.0, 0.0, 1.145], [0.0, 1.619, 3.434], [2.29, 3.238, 3.434], [2.29, 4.857, 1.145], [0.0, 0.0, 5.723], [0.0, 1.619, 8.012], [2.29, 3.238, 8.012], [2.29, 4.857, 5.723], [0.0, 6.476, 1.145], [0.0, 8.095, 3.434], [2.29, 9.714, 3.434], [2.29, 11.333, 1.145], [0.0, 6.476, 5.723], [0.0, 8.095, 8.012], [2.29, 9.714, 8.012], [2.29, 11.333, 5.723], [4.579, 0.0, 1.145], [4.579, 1.619, 3.434], [6.869, 3.238, 3.434], [6.869, 4.857, 1.145], [4.579, 0.0, 5.723], [4.579, 1.619, 8.012], [6.869, 3.238, 8.012], [6.869, 4.857, 5.723], [4.579, 6.476, 1.145], [4.579, 8.095, 3.434], [6.869, 9.714, 3.434], [6.869, 11.333, 1.145], [4.579, 6.476, 5.723], [4.579, 8.095, 8.012], [6.869, 9.714, 8.012], [6.869, 11.333, 5.723]]}, "structure_after_relaxing": {"cell_A": [[9.158, 0.0, 0.0], [0.0, 12.952, 0.0], [0.0, 0.0, 9.156]], "symbols": ["In", "Sb", "In", "Sb", "In", "Sb", "In", "Sb", "In", "Sb", "In", "Sb", "In", "Sb", "In", "Sb", "In", "Sb", "In", "Sb", "Ga", "Sb", "In", "Sb", "In", "Sb", "In", "Sb", "In", "Sb", "Ga", "Sb"], "positions_A": [[-0.023, -0.027, 1.128], [-0.008, 1.591, 3.434], [2.313, 3.211, 3.452], [2.3, 4.857, 1.134], [-0.019, -0.029, 5.74], [0.002, 1.621, 8.011], [2.313, 3.217, 7.994], [2.29, 4.886, 5.733], [-0.018, 6.503, 1.121], [-0.0, 8.123, 3.441], [2.307, 9.741, 3.456], [2.289, 11.333, 1.146], [-0.017, 6.51, 5.742], [-0.097, 8.208, 7.998], [2.304, 9.738, 7.992], [2.383, 11.415, 5.725], [4.599, -0.024, 1.13], [4.593, 1.506, 3.53], [6.849, 3.204, 3.451], [6.858, 4.828, 1.144], [4.597, -0.03, 5.742], [4.579, 1.534, 7.918], [6.847, 3.21, 7.994], [6.87, 4.857, 5.722], [4.596, 6.496, 1.122], [4.58, 8.094, 3.432], [6.852, 9.743, 3.452], [6.866, 11.251, 1.051], [4.597, 6.504, 5.744], [4.673, 8.18, 8.012], [6.849, 9.744, 7.993], [6.778, 11.333, 5.814]]}}, "superlattice_before_relaxing": {"cell_A": [[9.158, 0.0, 0.0], [0.0, 12.952, 0.0], [0.0, 0.0, 36.631]], "symbols": ["Cd", "Te", "Mg", "Te", "Cd", "Te", "Cd", "Te", "Mg", "Te", "Cd", "Te", "Mg", "Te", "Mg", "Te", "Cd", "Te", "Mg", "Te", "Mg", "Te", "Mg", "Te", "Mg", "Te", "Mg", "Te", "Mg", "Te", "Mg", "Te", "Cd", "Te", "Mg", "Te", "Cd", "Te", "Cd", "Te", "Mg", "Te", "Cd", "Te", "Mg", "Te", "Mg", "Te", "Cd", "Te", "Mg", "Te", "Mg", "Te", "Mg", "Te", "Mg", "Te", "Mg", "Te", "Mg", "Te", "Mg", "Te", "In", "Sb", "In", "Sb", "In", "Sb", "In", "Sb", "In", "Sb", "In", "Sb", "In", "Sb", "In", "Sb", "In", "Sb", "In", "Sb", "Ga", "Sb", "In", "Sb", "In", "Sb", "In", "Sb", "In", "Sb", "Ga", "Sb", "In", "Sb", "In", "Sb", "In", "Sb", "In", "Sb", "In", "Sb", "In", "Sb", "In", "Sb", "In", "Sb", "In", "Sb", "In", "Sb", "Ga", "Sb", "In", "Sb", "In", "Sb", "In", "Sb", "In", "Sb", "Ga", "Sb"], "positions_A": [[9.153, 0.0, 1.145], [9.156, 1.655, 3.437], [2.292, 3.239, 3.435], [2.29, 4.877, 1.173], [9.143, 12.936, 5.721], [9.127, 1.647, 8.01], [2.299, 3.249, 8.01], [2.289, 4.885, 5.692], [9.157, 6.475, 1.141], [9.129, 8.071, 3.434], [2.292, 9.693, 3.442], [2.294, 11.314, 1.124], [9.156, 6.477, 5.726], [0.0, 8.09, 8.013], [2.29, 9.7, 8.014], [2.313, 11.329, 5.752], [4.588, 0.014, 1.152], [4.581, 1.642, 3.468], [6.867, 3.246, 3.436], [6.869, 4.863, 1.152], [4.58, 12.951, 5.725], [4.618, 1.63, 7.988], [6.868, 3.284, 8.015], [6.87, 4.867, 5.718], [4.58, 6.473, 1.141], [4.611, 8.065, 3.432], [6.869, 9.707, 3.436], [6.868, 11.287, 1.145], [4.581, 6.476, 5.726], [4.578, 8.086, 8.014], [6.868, 9.702, 8.013], [6.832, 11.3, 5.724], [9.153, 0.0, 10.305], [9.156, 1.655, 12.596], [2.292, 3.239, 12.595], [2.29, 4.877, 10.332], [9.143, 12.936, 14.88], [9.127, 1.647, 17.169], [2.299, 3.249, 17.169], [2.289, 4.885, 14.851], [9.157, 6.475, 10.301], [9.129, 8.071, 12.593], [2.292, 9.693, 12.601], [2.294, 11.314, 10.283], [9.156, 6.477, 14.885], [0.0, 8.09, 17.173], [2.29, 9.7, 17.173], [2.313, 11.329, 14.912], [4.588, 0.014, 10.311], [4.581, 1.642, 12.627], [6.867, 3.246, 12.595], [6.869, 4.863, 10.312], [4.58, 12.951, 14.884], [4.618, 1.63, 17.148], [6.868, 3.284, 17.174], [6.87, 4.867, 14.878], [4.58, 6.473, 10.301], [4.611, 8.065, 12.592], [6.869, 9.707, 12.595], [6.868, 11.287, 10.305], [4.581, 6.476, 14.885], [4.578, 8.086, 17.174], [6.868, 9.702, 17.172], [6.832, 11.3, 14.883], [9.136, 12.925, 19.447], [9.151, 1.591, 21.753], [2.313, 3.211, 21.771], [2.3, 4.857, 19.453], [9.14, 12.923, 24.059], [0.002, 1.621, 26.33], [2.313, 3.217, 26.313], [2.29, 4.886, 24.052], [9.14, 6.503, 19.44], [9.158, 8.123, 21.76], [2.307, 9.741, 21.775], [2.289, 11.333, 19.465], [9.141, 6.51, 24.061], [9.062, 8.208, 26.317], [2.304, 9.738, 26.311], [2.383, 11.415, 24.044], [4.599, 12.928, 19.449], [4.593, 1.506, 21.849], [6.849, 3.204, 21.77], [6.858, 4.828, 19.463], [4.597, 12.922, 24.061], [4.579, 1.534, 26.237], [6.847, 3.21, 26.313], [6.87, 4.857, 24.041], [4.596, 6.496, 19.441], [4.58, 8.094, 21.751], [6.852, 9.743, 21.771], [6.866, 11.251, 19.37], [4.597, 6.504, 24.063], [4.673, 8.18, 26.331], [6.849, 9.744, 26.312], [6.778, 11.333, 24.133], [9.136, 12.925, 28.603], [9.151, 1.591, 30.909], [2.313, 3.211, 30.927], [2.3, 4.857, 28.609], [9.14, 12.923, 33.215], [0.002, 1.621, 35.486], [2.313, 3.217, 35.47], [2.29, 4.886, 33.208], [9.14, 6.503, 28.596], [9.158, 8.123, 30.916], [2.307, 9.741, 30.931], [2.289, 11.333, 28.621], [9.141, 6.51, 33.217], [9.062, 8.208, 35.473], [2.304, 9.738, 35.467], [2.383, 11.415, 33.2], [4.599, 12.928, 28.605], [4.593, 1.506, 31.005], [6.849, 3.204, 30.926], [6.858, 4.828, 28.619], [4.597, 12.922, 33.217], [4.579, 1.534, 35.393], [6.847, 3.21, 35.469], [6.87, 4.857, 33.197], [4.596, 6.496, 28.597], [4.58, 8.094, 30.907], [6.852, 9.743, 30.927], [6.866, 11.251, 28.526], [4.597, 6.504, 33.219], [4.673, 8.18, 35.487], [6.849, 9.744, 35.469], [6.778, 11.333, 33.289]]}, "superlattice_after_relaxing": {"cell_A": [[9.158, 0.0, 0.0], [0.0, 12.952, 0.0], [0.0, 0.0, 36.631]], "symbols": ["Cd", "Te", "Mg", "Te", "Cd", "Te", "Cd", "Te", "Mg", "Te", "Cd", "Te", "Mg", "Te", "Mg", "Te", "Cd", "Te", "Mg", "Te", "Mg", "Te", "Mg", "Te", "Mg", "Te", "Mg", "Te", "Mg", "Te", "Mg", "Te", "Cd", "Te", "Mg", "Te", "Cd", "Te", "Cd", "Te", "Mg", "Te", "Cd", "Te", "Mg", "Te", "Mg", "Te", "Cd", "Te", "Mg", "Te", "Mg", "Te", "Mg", "Te", "Mg", "Te", "Mg", "Te", "Mg", "Te", "Mg", "Te", "In", "Sb", "In", "Sb", "In", "Sb", "In", "Sb", "In", "Sb", "In", "Sb", "In", "Sb", "In", "Sb", "In", "Sb", "In", "Sb", "Ga", "Sb", "In", "Sb", "In", "Sb", "In", "Sb", "In", "Sb", "Ga", "Sb", "In", "Sb", "In", "Sb", "In", "Sb", "In", "Sb", "In", "Sb", "In", "Sb", "In", "Sb", "In", "Sb", "In", "Sb", "In", "Sb", "Ga", "Sb", "In", "Sb", "In", "Sb", "In", "Sb", "In", "Sb", "Ga", "Sb"], "positions_A": [[9.124, -0.04, 1.118], [9.153, 1.589, 3.451], [2.294, 3.164, 3.415], [2.292, 4.85, 1.153], [9.145, 12.872, 5.729], [9.125, 1.585, 8.014], [2.299, 3.186, 7.992], [2.29, 4.816, 5.668], [9.132, 6.466, 1.124], [9.121, 7.978, 3.468], [2.289, 9.594, 3.475], [2.29, 11.279, 1.205], [9.15, 6.392, 5.75], [-0.005, 8.022, 8.011], [2.289, 9.612, 8.0], [2.317, 11.264, 5.762], [4.607, -0.022, 1.073], [4.581, 1.564, 3.447], [6.86, 3.161, 3.459], [6.862, 4.8, 1.184], [4.584, 12.883, 5.704], [4.615, 1.554, 7.971], [6.86, 3.198, 8.007], [6.867, 4.79, 5.726], [4.601, 6.454, 1.163], [4.617, 7.983, 3.484], [6.87, 9.614, 3.401], [6.861, 11.172, 1.067], [4.586, 6.393, 5.758], [4.581, 8.021, 8.016], [6.867, 9.629, 7.97], [6.832, 11.229, 5.677], [9.15, -0.072, 10.301], [9.156, 1.596, 12.584], [2.298, 3.167, 12.558], [2.292, 4.82, 10.311], [9.146, 12.852, 14.854], [9.142, 1.577, 17.142], [2.299, 3.244, 17.2], [2.292, 4.798, 14.81], [9.152, 6.405, 10.287], [9.125, 7.99, 12.584], [2.294, 9.61, 12.561], [2.292, 11.239, 10.255], [9.156, 6.369, 14.854], [-0.002, 8.014, 17.125], [2.287, 9.631, 17.128], [2.318, 11.249, 14.863], [4.59, -0.061, 10.299], [4.582, 1.568, 12.621], [6.86, 3.175, 12.554], [6.867, 4.795, 10.285], [4.582, 12.868, 14.871], [4.598, 1.547, 17.151], [6.861, 3.188, 17.117], [6.868, 4.777, 14.831], [4.586, 6.404, 10.286], [4.619, 7.986, 12.577], [6.87, 9.627, 12.56], [6.868, 11.205, 10.27], [4.584, 6.37, 14.847], [4.583, 8.026, 17.106], [6.873, 9.647, 17.143], [6.831, 11.221, 14.837], [9.161, 12.929, 19.54], [9.155, 1.695, 21.763], [2.318, 3.302, 21.811], [2.298, 4.86, 19.458], [9.143, 13.007, 24.06], [0.004, 1.706, 26.334], [2.311, 3.309, 26.336], [2.291, 4.986, 24.079], [9.143, 6.456, 19.582], [9.161, 8.241, 21.765], [2.312, 9.87, 21.73], [2.291, 11.329, 19.335], [9.14, 6.607, 24.057], [9.061, 8.291, 26.327], [2.305, 9.819, 26.32], [2.385, 11.493, 24.044], [4.581, 12.922, 19.584], [4.593, 1.608, 21.891], [6.849, 3.314, 21.748], [6.867, 4.825, 19.374], [4.597, 13.007, 24.089], [4.578, 1.626, 26.256], [6.85, 3.3, 26.32], [6.871, 4.945, 24.039], [4.6, 6.456, 19.54], [4.583, 8.205, 21.736], [6.852, 9.866, 21.791], [6.872, 11.323, 19.388], [4.601, 6.602, 24.05], [4.677, 8.263, 26.337], [6.852, 9.83, 26.34], [6.778, 11.419, 24.168], [9.138, 13.011, 28.611], [9.151, 1.676, 30.923], [2.311, 3.301, 30.954], [2.3, 4.943, 28.635], [9.141, 13.023, 33.24], [0.0, 1.649, 35.556], [2.306, 3.223, 35.392], [2.287, 4.997, 33.225], [9.14, 6.587, 28.609], [9.159, 8.203, 30.933], [2.306, 9.827, 30.957], [2.289, 11.414, 28.636], [9.142, 6.633, 33.264], [9.052, 8.24, 35.57], [2.307, 9.722, 35.416], [2.382, 11.506, 33.233], [4.597, 13.012, 28.615], [4.591, 1.597, 31.008], [6.851, 3.295, 30.953], [6.859, 4.911, 28.636], [4.594, 13.021, 33.217], [4.578, 1.566, 35.421], [6.851, 3.215, 35.397], [6.87, 4.97, 33.216], [4.597, 6.581, 28.609], [4.578, 8.175, 30.927], [6.853, 9.823, 30.949], [6.866, 11.337, 28.552], [4.594, 6.625, 33.27], [4.678, 8.192, 35.601], [6.84, 9.735, 35.381], [6.776, 11.43, 33.298]]}, "run_times": ["r²SCAN+rVV10 relaxation of a strained layer in VASP, 2 runs (32 atoms): 2,533 to 7,041 s each on 16 vCPUs (AMD EPYC).", "r²SCAN and HSE06 levels of a strained layer in VASP, 2 runs (32 atoms): 2,557 to 3,269 s each on 16 vCPUs (AMD EPYC).", "r²SCAN levels of a strained layer, without and with spin–orbit coupling, in VASP, 2 runs (32 atoms): 1,119 to 1,445 s each on 16 vCPUs (AMD EPYC).", "r²SCAN relaxation of the superlattice in VASP (128 atoms): 3,455 s on 60 vCPUs (AMD EPYC)."]}